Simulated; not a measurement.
{"formula": "La4GeSi3", "space_group": "Pmm2", "property": "relaxed structure and formation energy", "method": {"name": "r²SCAN", "program": "dft", "known_error": "On alloys and other crystals with few anions or none in our tests, it missed measured formation enthalpies by 0.05 eV per atom and volumes by 1.5% on average. Its competing phases and elements may have used any of our builds. Put on one zero, their energies agreed within 0.13 meV per atom in nine of ten, but about one magnetic run in fifty ended in another state."}, "notes": ["A learned potential took the relaxation's first steps, and DFT finished it. No distortion of lower symmetry was looked for, except any that an order of spins or orbitals brings, so the crystal may be unstable against one.", "The hull is built from a list of measured and predicted phases of these elements, in the same method. Most of those were relaxed by a learned potential and then loosely by DFT, which in a few left the potential's cell as it was.", "The states at the Fermi level are averaged over about 0.1 eV.", "A label such as La1 counts that element's sites, in the structure's order.", "The formation energy is relative to double hcp La, diamond Ge and diamond Si.", "r²SCAN can give a metal moments that are too large, or that the real one lacks, and can choose the wrong order."], "structure": {"cell": {"a": 4.03, "b": 4.565, "c": 11.39}, "sites": [["La", "1a", 0, 0, 0], ["La", "1b", 0, 0.5, 0.4975], ["La", "1c", 0.5, 0, 0.2822], ["La", "1d", 0.5, 0.5, 0.7831], ["Ge", "1a", 0, 0, 0.7099], ["Si", "1b", 0, 0.5, 0.2063], ["Si", "1c", 0.5, 0, 0.5704], ["Si", "1d", 0.5, 0.5, 0.0748]], "relaxed_in": "r²SCAN", "before_relaxation": {"source": "a guess, made by putting other elements into another crystal's structure, and relaxing or resizing it with learned potentials", "space_group": "Pmm2", "cell": {"a": 4.047, "b": 4.553, "c": 11.206}, "sites": [["La", "1a", 0, 0, 0], ["La", "1b", 0, 0.5, 0.4959], ["La", "1c", 0.5, 0, 0.279], ["La", "1d", 0.5, 0.5, 0.7784], ["Ge", "1a", 0, 0, 0.71], ["Si", "1b", 0, 0.5, 0.2044], ["Si", "1c", 0.5, 0, 0.5649], ["Si", "1d", 0.5, 0.5, 0.072]]}}, "values": {"formation_energy_eV_per_atom": -0.835, "energy_above_hull_meV_per_atom": 15, "cohesive_energy_eV_per_atom": 5.04, "band_gap_eV": 0.0, "states_at_fermi_level_per_eV_per_atom": 0.48, "unenhanced_sommerfeld_coefficient_mJ_per_K2_per_mol_of_atoms": 1.13, "density_g_per_cm3": 5.65, "volume_Å3_per_atom": 26.19, "magnetic_order": "ferrimagnetic", "kind_of_order_is_decided_in_this_method": true, "net_moment_μB_per_formula_unit": 0.02, "dimensions_of_bonding": 3, "is_polar": true, "nearest_neighbours_Å": {"Si–Si": 2.51, "Ge–Si": 2.57, "La–Ge": 3.16, "La–Si": 3.16}, "neighbours": {"La1": "6 Si (4 at 3.16 and 2 at 3.28 Å), 1 Ge at 3.30 Å and 8 La (2 at 3.79, 4 at 3.92 and 2 at 4.03 Å)", "La2": "5 Si (4 at 3.16 and 1 at 3.32 Å), 2 Ge at 3.33 Å and 8 La (2 at 3.83, 4 at 3.91 and 2 at 4.03 Å)", "La3": "7 Si (4 at 3.16 and 3 at 3.28 Å) and 8 La (2 at 3.79, 4 at 3.91 and 2 at 4.03 Å)", "La4": "4 Ge at 3.16 Å, 3 Si (1 at 3.32 and 2 at 3.33 Å) and 8 La (2 at 3.83, 4 at 3.92 and 2 at 4.03 Å)", "Ge": "2 Si at 2.57 Å (103° apart) and 7 La (4 at 3.16, 1 at 3.30 and 2 at 3.33 Å)", "Si1 and Si3": "2 Si at 2.51 Å (107° apart) and 7 La at 3.16 to 3.32 Å", "Si2": "2 Ge at 2.57 Å (103° apart) and 7 La (4 at 3.16, 1 at 3.28 and 2 at 3.33 Å)"}, "lowest_mixture_of_other_formulas": [{"formula": "LaSi", "space_group": "Cmcm", "share_of_atoms": 0.417, "formation_energy_eV_per_atom": -0.809, "structure_is_from": "the Materials Project"}, {"formula": "La4Ge3", "space_group": "I-43d", "share_of_atoms": 0.292, "formation_energy_eV_per_atom": -0.974, "structure_is_by_analogy": true}, {"formula": "La3Si4", "space_group": "Immm", "share_of_atoms": 0.292, "formation_energy_eV_per_atom": -0.783, "structure_is_from": "Alexandria"}], "energy_above_that_mixture_meV_per_atom": 15}, "notes_on_the_results": {"notes": ["Another structure of this formula, one from OQMD in space group Cm, lies 4 meV per atom below the crystal, which counts as a tie, and has nearly the same volume.", "The relaxed crystal is itself among the listed phases, one built by analogy with a form of Tb₄GeSi₃."]}, "run_times": {"relaxation_and_ground_state": ["The learned potential PET-MAD, first guess at the structure, which DFT may not use (8 atoms): 12 s on 4 vCPUs (AMD EPYC).", "r²SCAN single point, 9 runs (8 atoms): from 16 s (180 k-points, light settings) to 41 s (180 k-points, spin-polarised, light settings) on 4 vCPUs, summing to 4.8 min.", "r²SCAN single point, 15 runs (spin-polarised): from 14 s (16 atoms, 84 k-points, light settings) to 64 s (16 atoms, 96 k-points, light settings) on 16 vCPUs (AMD EPYC), summing to 7.2 min.", "r²SCAN relaxation, 3 runs (8 atoms, spin-polarised): from 13 s (192 k-points, 5 steps) to 46 s (504 k-points, 4 steps) on 16 vCPUs, summing to 97 s.", "r²SCAN single point with band energies (8 atoms, 504 k-points, bands at 186 k-points, spin-polarised): 35 s on 16 vCPUs (AMD EPYC).", "Together these used 2.8 vCPU-hours."]}}